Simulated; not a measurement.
{"formula": "K2YHfS4", "space_group": "P2/m", "property": "orbital make-up of the electronic states", "method": {"name": "r²SCAN, with Löwdin's projections of the states", "program": "our DFT code", "known_error": "In our tests on 61 crystals, our DFT code and VASP agreed within 0.05 eV on a centre and 1 point on a share nine times in ten, but another choice of orbitals often changes a share by 10 to 60% of itself, and typically moves a centre by 0.1 eV, or by 0.3 for an early metal's d and 0.7 for a metal's p."}, "notes": ["Our DFT code projects the states on free atoms' orbitals, made orthogonal by Löwdin's method, and our own script averages over energy, so counts and shares are approximate.", "A shell's centre is the mean energy of the middle 80% of its filled states, over all its element's atoms, and its marks are the means around their 10% and 90% points. Its count includes its share of the bonds, so a formally empty shell has one too.", "Energies are from the Fermi level, and states are counted down to −17 eV. A shell may have gaps between its marks, so its centre is a mean and needn't be a level. Weight in a distant band can pull a mark far out, and the centre too.", "Densities of states are of both spins, and are converged to about 5%, except beside narrow peaks and in dips. Those at the Fermi level are averaged over about 0.1 eV, so beside a steep edge they take in its tail.", "The empty d shell of K isn't projected on, though those of Ca, Sr and Ba are. So the other atoms' figures take in part of that weight, and can read up to about a fifth higher than they would beside one of those three.", "The rest of the states lies in shells that aren't named, such as most elements' outer s, or in no orbital, as between the atoms. Most metals' empty p shells aren't projected on, so their neighbours' counts and shares take in part of that weight.", "The d shell of Y is wide enough to take in part of the neighbours' states, so its weight in the filled states and at the Fermi level can be too high.", "These states are calculated without spin–orbit coupling, which would split Hf 5d."], "values": {"filled_shells": {"K 3p": {"electrons_per_atom": 6.0, "centre_eV": -15.71, "lower_mark_eV": -16.0, "upper_mark_eV": -15.1}, "Y 4d": {"electrons_per_atom": 1.9, "centre_eV": null, "lower_mark_eV": null, "upper_mark_eV": -1.7}, "Hf 5d": {"electrons_per_atom": 2.7, "centre_eV": null, "lower_mark_eV": null, "upper_mark_eV": -0.2}, "S 3p": {"electrons_per_atom": 4.9, "centre_eV": -4.53, "lower_mark_eV": -5.8, "upper_mark_eV": -3.4}}, "states_at_the_fermi_level_per_eV_per_atom": 0.31, "mean_states_per_eV_per_atom_in_ranges_from_the_fermi_level": {"−1.5 to 0 eV": 0.083, "−0.3 to 0 eV": 0.29, "0 to 0.3 eV": 0.36, "0 to 1.5 eV": 0.44}, "shares_at_the_fermi_level_percent": {"Hf 5d": 52, "Y 4d": 23, "S 3p": 12, "the rest": 13}, "states_at_the_fermi_level_per_eV_per_atom_of_its_element": {"Y 4d": 0.56, "Hf 5d": 1.28, "S 3p": 0.075}}, "structure": {"cell": {"a": 6.737, "b": 3.858, "c": 7.664, "beta": 106.79}, "sites": [["K", "1a", 0, 0, 0], ["K", "1e", 0.5, 0.5, 0], ["Y", "1f", 0, 0.5, 0.5], ["Hf", "1g", 0.5, 0, 0.5], ["S", "2m", 0.2503, 0, 0.7032], ["S", "2n", 0.2807, 0.5, 0.3018]], "relaxed_in": "r²SCAN", "starting_structure": "a calculated one from the Alexandria database"}, "ground_state": {"method": "r²SCAN", "program": "our DFT code", "energy_above_hull_meV_per_atom": 41, "magnetic_order": "none"}, "notes_on_the_results": {"notes": ["Part of Y 4d lies far down, among the s bands, which pull its lower mark down to −13.7 eV, and can pull its centre too, which comes out at −5.45 eV, so neither is given as a value.", "Part of Hf 5d lies far down, among the s bands, which pull its lower mark down to −11.8 eV, and can pull its centre too, which comes out at −4.77 eV, so neither is given as a value.", "Within 1.5 eV of the Fermi level the density of states, per eV and atom and averaged over about 0.1 eV, is highest (0.63) at +0.65 eV. Unaveraged, it is under 0.002, as in a gap or a very light band, from about −2.74 to −0.64 eV."]}, "run_times": {"this_property": ["Our DFT code, r²SCAN single point with density of states (8 atoms, 270 k-points, 1,530-point k-mesh for the density of states): 30 s on 16 vCPUs (Intel Xeon)."]}}